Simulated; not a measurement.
{"formula": "Sr2AgZn2", "space_group": "C2/m", "property": "orbital make-up of the electronic states", "method": {"name": "r²SCAN, with Löwdin's projections of the states", "program": "our DFT code", "known_error": "In our tests on 61 crystals, our DFT code and VASP agreed within 0.05 eV on a centre and 1 point on a share nine times in ten, but another choice of orbitals often changes a share by 10 to 60% of itself, and typically moves a centre by 0.1 eV, or by 0.3 for an early metal's d and 0.7 for a metal's p."}, "notes": ["Our DFT code projects the states on free atoms' orbitals, made orthogonal by Löwdin's method, and our own script averages over energy, so counts and shares are approximate.", "A shell's centre is the mean energy of the middle 80% of its filled states, over all its element's atoms, and its marks are the means around their 10% and 90% points. Its count includes its share of the bonds, so a formally empty shell has one too.", "In our tests against measurement (in arXiv:1505.05245 and arXiv:2007.11150), r²SCAN put the d states of Zn and Cd 1.6 to 3.2 eV too high.", "Energies are from the Fermi level, and states are counted down to −12 eV, or −17 for Zn 3d. A shell may have gaps between its marks, so its centre is a mean and needn't be a level. Weight in a distant band can pull a mark far out, and the centre too.", "Densities of states are of both spins, and are converged to about 5%, except beside narrow peaks and in dips. Those at the Fermi level are averaged over about 0.1 eV, so beside a steep edge they take in its tail.", "The empty d shell of Sr is projected on for the shares, and not for the counts.", "The d shell of Sr is wide enough to take in part of the neighbours' states, so its weight at the Fermi level can be too high."], "caution": "Some of these results are doubtful; see the notes after them.", "structure": {"cell": {"a": 11.64, "b": 4.573, "c": 11.858, "beta": 117.19}, "sites": [["Sr", "4i", 0.0951, 0, 0.3909], ["Sr", "4i", 0.3001, 0, 0.8519], ["Ag", "4i", 0.4197, 0, 0.1759], ["Zn", "4i", 0.0442, 0, 0.9195], ["Zn", "4i", 0.3913, 0, 0.3901]], "relaxed_in": "r²SCAN", "starting_structure": "a calculated one from the Alexandria database"}, "values": {"filled_shells": {"Ag 4d": {"electrons_per_atom": 9.9, "centre_eV": -5.12, "lower_mark_eV": -5.7, "upper_mark_eV": -4.7}, "Zn 3d": {"electrons_per_atom": 10.0, "centre_eV": -7.42, "lower_mark_eV": -7.7, "upper_mark_eV": -7.2}}, "states_at_the_fermi_level_per_eV_per_atom": 0.63, "mean_states_per_eV_per_atom_in_ranges_from_the_fermi_level": {"−1.5 to 0 eV": 0.44, "−0.3 to 0 eV": 0.61, "0 to 0.3 eV": 0.74, "0 to 1.5 eV": 0.73}, "shares_at_the_fermi_level_percent": {"Sr 4d": 49, "Ag 4d": 1, "the rest": 50}, "states_at_the_fermi_level_per_eV_per_atom_of_its_element": {"Sr 4d": 0.77, "Ag 4d": 0.03, "Zn 3d": 0.005}}, "ground_state": {"method": "r²SCAN", "program": "our DFT code", "energy_above_hull_meV_per_atom": 27, "magnetic_order": "none"}, "notes_on_the_results": {"notes": ["Within 1.5 eV of the Fermi level the density of states, per eV and atom and averaged over about 0.1 eV, is highest (0.86) at +0.80 eV. Within 1.5 eV of the Fermi level it is lowest (0.30) at the lower end of that range.", "The rest of the states lies in shells that aren't named, such as most elements' outer s, or in no orbital, as between the atoms. At the Fermi level it is so large that the named shells are a poor description. Most metals' empty p shells aren't projected on, so their neighbours' counts and shares take in part of that weight."]}, "run_times": {"this_property": ["Our DFT code, r²SCAN single point with density of states, 2 runs (10 atoms, 9×9×9 k-mesh, 16×16×16 k-mesh for the density of states): 2.3 min each on 16 vCPUs (AMD EPYC).", "Of these, the runs added for the analysis of the shells (methods run: r²SCAN) used 36 vCPU-minutes.", "Of these, the runs added for the analysis of the Fermi level (methods run: r²SCAN) used 36 vCPU-minutes.", "A calculation may also rest on runs that weren't added for it."]}}